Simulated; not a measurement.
{"formula": "TiFe2", "space_group": "P6_3/mmc", "property": "plasma frequency and Fermi velocity", "method": {"name": "r²SCAN", "program": "The DFT code and BoltzTraP2 26.3.1", "known_error": "In our tests on 28 metals, its plasma frequencies missed the measured ones by 13% in the median and were mostly too high, most of all in the magnets Fe and FeSn, at 1.7 and 2.6 times the measured."}, "notes": ["BoltzTraP2 interpolated the bands from 1680 irreducible k-points. The sums over the Fermi surface are at 300 K, without spin–orbit coupling. The plasma frequency is Drude's, unscreened. All electrons are taken to have one mean free path λ, which isn't calculated. Correlations that make electrons heavier are left out.", "These are the figures of the magnetic order that is given, and can change much with that order.", "The remaining notes are on the crystal's structure and ground state.", "A real form can lie above another if it is made at high pressure or temperature. DFT can also misrank two forms, as r²SCAN puts rutile above anatase, and hcp Co above bcc.", "r²SCAN puts the magnetic metals Cr, Fe and Co too low in energy beside many of their compounds, so one that has been made can seem unstable, most of all where that element is among its competing phases.", "r²SCAN can give a metal moments that are too large, or that the real one lacks, and can choose the wrong order."], "values": {"plasma_frequency_eV": 3.01, "rms_fermi_velocity_1e5_m_per_s": 3.1, "resistivity_times_mean_free_path_1e-16_ohm_m2": 18.0, "lowest_plasma_frequency_eV": 2.77, "highest_plasma_frequency_eV": 3.43, "resistivity_times_mean_free_path_along_best_axis_1e-16_ohm_m2": 13.5, "resistivity_times_mean_free_path_along_worst_axis_1e-16_ohm_m2": 21.5, "spin_polarisation_of_current_percent": 28}, "structure": {"cell": {"a": 4.844, "c": 7.852}, "sites": [["Ti", "4f", "1/3", "2/3", 0.0604], ["Fe", "2a", 0, 0, 0], ["Fe", "6h", 0.8311, 0.6622, 0.25]], "relaxed_in": "r²SCAN", "starting_structure": "a measured one from the Crystallography Open Database"}, "ground_state": {"method": "r²SCAN", "program": "dft", "energy_above_hull_meV_per_atom": 7, "magnetic_order": "ferrimagnetic"}, "notes_on_the_results": {"notes": ["The plasma frequency is 2.77 eV in the ab plane and 3.43 along c, with a root mean square of 3.01.", "The resistivity times λ is 21.5 × 10⁻¹⁶ Ω m² in the ab plane and 13.5 along c, with a harmonic mean of 18.0.", "The mean plasma frequency is 2.41 eV for the majority spin and 1.80 eV for the minority spin, which add in squares. In these sums the two spins have 0.22 and 0.26 states per eV and atom, with root-mean-square velocities of 3.70 and 2.51 × 10⁵ m/s. With one relaxation time, the current's spin polarisation is 28%, in favour of the majority spin.", "The remaining notes are on the crystal's structure and ground state.", "The crystal lies 7 meV per atom above another structure of this formula, one built by analogy in space group Fd-3m."]}, "run_times": {"this_property": ["r²SCAN single point with band energies, 14 runs (12 atoms, 700 k-points, spin-polarised): from 16 s (bands at 56 k-points) to 32 s (bands at 120 k-points) on 16 vCPUs, summing to 5.8 min.", "BoltzTraP2, band interpolation and Boltzmann transport, 5 runs (12 atoms): from 7 s (16 bands, 56 irreducible k-points) to 41 s (17 bands, 1,680 irreducible k-points) on 4 vCPUs (AMD EPYC), summing to 78 s.", "Together these used 98 vCPU-minutes."]}}